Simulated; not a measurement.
{"series": "Hf0.5Zr0.5O2 with 2 N on anion sites and 1 anion vacancy, in a cell of 32 formula units, as a (001) film", "what_changes": "the strain", "about": "These values are gathered from the members' own records, and the series may have further members that aren't given here. A pair of members is compared in the methods that have both. The methods disagree on it if two put it in opposite orders, each by more than any stated margin, and it's otherwise too close to tell if one is within that margin. Signs are counted likewise. A percentage is null where the mean size is within the margin. Agreement between methods doesn't show that they're right.", "quantities": [{"quantity": "the monoclinic (P2₁/c) phase's energy over that of the polar phase in the film's named orientation, in meV per formula unit", "methods_and_checks": ["DFT, from structures that the learned potential PET-MAD proposed. Each semilocal functional has its own relaxations, and any other method is a single point on those of r²SCAN+rVV10. A film is a bulk cell, strained from its own composition's stress-free polar phase. This phase takes its lowest orientation on that plane in r²SCAN+rVV10, while the polar one that it's set against isn't turned. The other methods mostly keep that orientation, which needn't be their lowest. The nearest checks against measurements follow, for r²SCAN+rVV10. The tetragonal phase's energy over the monoclinic's at 0 K, against the heats of that change in hot HfO2 and ZrO2: 28% too high on 2 values (mark 30%); the change is 98% off. This missed our marks. Whether the dopants with which one lab found a high remanent polarisation (Y, La, Sr, Ba, Nd, Sm and Er) favour polar over monoclinic HfO2, at 6.25%, more than those with a low one (Al, Ga, In, Mg, Co and Ni): 42 of 42 pairs go the right way. This met our marks. The order within either group wasn't tested. Which way HfO2's phases move with more Y, Sr, Ba, Mg or Ce, against experiment: 5 of 6 go the right way. This met our marks. The wrong one is Mg's."], "members": [{"member": "-2%", "r²SCAN+rVV10": -37.1, "r²SCAN": -52.6, "PBEsol": -50.6, "LDA": -38.8, "HSE06": -58.5}, {"member": "0%", "r²SCAN+rVV10": -42.5, "r²SCAN": -56.7, "PBEsol": -57.1, "LDA": -46.7, "HSE06": -64.0}, {"member": "2%", "r²SCAN+rVV10": -81.6, "r²SCAN": -97.9, "PBEsol": -95.6, "LDA": -86.0, "HSE06": -106.6}], "agreement": {"margin": 2.0, "all methods": {"on_each_member's_sign": {"agree": 3, "disagree": 0}, "on_each_pair's_order": {"agree": 3, "disagree": 0}}, "r²SCAN against r²SCAN+rVV10": {"on_each_member's_sign": {"agree": 3, "disagree": 0}, "on_each_pair's_order": {"agree": 3, "disagree": 0}, "mean_difference": -15.3, "mean_absolute_difference_as_percent_of_the_mean_size": 28.5, "mean_absolute_difference_in_changes_between_members_as_percent_of_their_mean_size": 4.7}, "PBEsol against r²SCAN+rVV10": {"on_each_member's_sign": {"agree": 3, "disagree": 0}, "on_each_pair's_order": {"agree": 3, "disagree": 0}, "mean_difference": -14.0, "mean_absolute_difference_as_percent_of_the_mean_size": 26.1, "mean_absolute_difference_in_changes_between_members_as_percent_of_their_mean_size": 2.5}, "LDA against r²SCAN+rVV10": {"on_each_member's_sign": {"agree": 3, "disagree": 0}, "on_each_pair's_order": {"agree": 3, "disagree": 0}, "mean_difference": -3.43, "mean_absolute_difference_as_percent_of_the_mean_size": 6.4, "mean_absolute_difference_in_changes_between_members_as_percent_of_their_mean_size": 6.1}, "HSE06 against r²SCAN+rVV10": {"on_each_member's_sign": {"agree": 3, "disagree": 0}, "on_each_pair's_order": {"agree": 3, "disagree": 0}, "mean_difference": -22.6, "mean_absolute_difference_as_percent_of_the_mean_size": 42.1, "mean_absolute_difference_in_changes_between_members_as_percent_of_their_mean_size": 8.1}}}, {"quantity": "the tetragonal (P4₂/nmc) phase's energy over that of the polar phase in the film's named orientation, in meV per formula unit", "methods_and_checks": ["DFT, from structures that the learned potential PET-MAD proposed. Each semilocal functional has its own relaxations, and any other method is a single point on those of r²SCAN+rVV10. A film is a bulk cell, strained from its own composition's stress-free polar phase. This phase takes its lowest orientation on that plane in r²SCAN+rVV10, while the polar one that it's set against isn't turned. The other methods mostly keep that orientation, which needn't be their lowest. The nearest checks against measurements follow, for r²SCAN+rVV10. The tetragonal phase's energy over the monoclinic's at 0 K, against the heats of that change in hot HfO2 and ZrO2: 28% too high on 2 values (mark 30%); the change is 98% off. This missed our marks. Whether the dopants with which one lab found a high remanent polarisation (Y, La, Sr, Ba, Nd, Sm and Er) favour polar over monoclinic HfO2, at 6.25%, more than those with a low one (Al, Ga, In, Mg, Co and Ni): 42 of 42 pairs go the right way. This met our marks. The order within either group wasn't tested. Which way HfO2's phases move with more Y, Sr, Ba, Mg or Ce, against experiment: 5 of 6 go the right way. This met our marks. The wrong one is Mg's."], "members": [{"member": "-2%", "note": "Its own record lists a doubt. Of the Hf and Zr that could have eight bonds in the tetragonal cell, fewer keep them in r²SCAN (54%) than in r²SCAN+rVV10 (79%). So that cell has distorted there, and part of the difference between the functionals is one of structure.", "r²SCAN+rVV10": 20.6, "PBEsol": 19.3, "LDA": 3.1, "HSE06": 22.7}, {"member": "0%", "r²SCAN+rVV10": 35.0, "r²SCAN": 36.2, "PBEsol": 35.5, "LDA": 28.3, "HSE06": 37.4}, {"member": "2%", "note": "No value, as the tetragonal phase distorted past our own limits for counting it as that phase."}]}, {"quantity": "the best-oriented polar phase's energy over that of the polar phase in the film's named orientation, in meV per formula unit", "methods_and_checks": ["DFT, from structures that the learned potential PET-MAD proposed. Each semilocal functional has its own relaxations, and any other method is a single point on those of r²SCAN+rVV10. A film is a bulk cell, strained from its own composition's stress-free polar phase. This phase takes its lowest orientation on that plane in r²SCAN+rVV10, while the polar one that it's set against isn't turned. The other methods mostly keep that orientation, which needn't be their lowest. The nearest checks against measurements follow, for r²SCAN+rVV10. The tetragonal phase's energy over the monoclinic's at 0 K, against the heats of that change in hot HfO2 and ZrO2: 28% too high on 2 values (mark 30%); the change is 98% off. This missed our marks. Whether the dopants with which one lab found a high remanent polarisation (Y, La, Sr, Ba, Nd, Sm and Er) favour polar over monoclinic HfO2, at 6.25%, more than those with a low one (Al, Ga, In, Mg, Co and Ni): 42 of 42 pairs go the right way. This met our marks. The order within either group wasn't tested. Which way HfO2's phases move with more Y, Sr, Ba, Mg or Ce, against experiment: 5 of 6 go the right way. This met our marks. The wrong one is Mg's."], "members": [{"member": "-2%", "r²SCAN+rVV10": -26.7, "r²SCAN": -25.6, "PBEsol": -25.6, "LDA": -27.0, "HSE06": -29.1}, {"member": "0%", "r²SCAN+rVV10": 0.0, "r²SCAN": 0.0, "PBEsol": 0.0, "LDA": 0.0, "HSE06": 0.0}, {"member": "2%", "r²SCAN+rVV10": -15.9, "r²SCAN": -15.7, "PBEsol": -14.6, "LDA": -14.6, "HSE06": -14.6}], "agreement": {"margin": 2.0, "all methods": {"on_each_member's_sign": {"agree": 2, "disagree": 0, "too_close_to_tell": 1}, "on_each_pair's_order": {"agree": 3, "disagree": 0}}, "r²SCAN against r²SCAN+rVV10": {"on_each_member's_sign": {"agree": 2, "disagree": 0, "too_close_to_tell": 1}, "on_each_pair's_order": {"agree": 3, "disagree": 0}, "mean_difference": 0.433, "mean_absolute_difference_as_percent_of_the_mean_size": 3.1, "mean_absolute_difference_in_changes_between_members_as_percent_of_their_mean_size": 4.1}, "PBEsol against r²SCAN+rVV10": {"on_each_member's_sign": {"agree": 2, "disagree": 0, "too_close_to_tell": 1}, "on_each_pair's_order": {"agree": 3, "disagree": 0}, "mean_difference": 0.8, "mean_absolute_difference_as_percent_of_the_mean_size": 5.6, "mean_absolute_difference_in_changes_between_members_as_percent_of_their_mean_size": 4.9}, "LDA against r²SCAN+rVV10": {"on_each_member's_sign": {"agree": 2, "disagree": 0, "too_close_to_tell": 1}, "on_each_pair's_order": {"agree": 3, "disagree": 0}, "mean_difference": 0.333, "mean_absolute_difference_as_percent_of_the_mean_size": 3.8, "mean_absolute_difference_in_changes_between_members_as_percent_of_their_mean_size": 6.0}, "HSE06 against r²SCAN+rVV10": {"on_each_member's_sign": {"agree": 2, "disagree": 0, "too_close_to_tell": 1}, "on_each_pair's_order": {"agree": 3, "disagree": 0}, "mean_difference": -0.367, "mean_absolute_difference_as_percent_of_the_mean_size": 8.7, "mean_absolute_difference_in_changes_between_members_as_percent_of_their_mean_size": 13.9}}}, {"quantity": "the polar phase's gap, in eV", "methods_and_checks": ["DFT, from structures that the learned potential PET-MAD proposed. Each semilocal functional has its own relaxations, and any other method is a single point on those of r²SCAN+rVV10. A film is a bulk cell, strained from its own composition's stress-free polar phase. The gap counts a defect's level. The nearest checks against measurements follow. The HSE06 gap, against a film of Hf0.5Zr0.5O2: 6% too high on 1 value (mark 10%). This met our marks."], "members": [{"member": "-2%", "r²SCAN+rVV10": 3.77, "r²SCAN": 3.82, "PBEsol": 3.35, "LDA": 3.32, "HSE06": 4.76}, {"member": "0%", "r²SCAN+rVV10": 3.68, "r²SCAN": 3.73, "PBEsol": 3.3, "LDA": 3.28, "HSE06": 4.65}, {"member": "2%", "r²SCAN+rVV10": 3.46, "r²SCAN": 3.53, "PBEsol": 3.11, "LDA": 3.06, "HSE06": 4.43}], "agreement": {"margin": 0.03, "all methods": {"on_each_member's_sign": {"agree": 3, "disagree": 0}, "on_each_pair's_order": {"agree": 3, "disagree": 0}}, "r²SCAN against r²SCAN+rVV10": {"on_each_member's_sign": {"agree": 3, "disagree": 0}, "on_each_pair's_order": {"agree": 3, "disagree": 0}, "mean_difference": 0.0567, "mean_absolute_difference_as_percent_of_the_mean_size": 1.6, "mean_absolute_difference_in_changes_between_members_as_percent_of_their_mean_size": 6.5}, "PBEsol against r²SCAN+rVV10": {"on_each_member's_sign": {"agree": 3, "disagree": 0}, "on_each_pair's_order": {"agree": 3, "disagree": 0}, "mean_difference": -0.383, "mean_absolute_difference_as_percent_of_the_mean_size": 10.5, "mean_absolute_difference_in_changes_between_members_as_percent_of_their_mean_size": 22.6}, "LDA against r²SCAN+rVV10": {"on_each_member's_sign": {"agree": 3, "disagree": 0}, "on_each_pair's_order": {"agree": 3, "disagree": 0}, "mean_difference": -0.417, "mean_absolute_difference_as_percent_of_the_mean_size": 11.5, "mean_absolute_difference_in_changes_between_members_as_percent_of_their_mean_size": 16.1}, "HSE06 against r²SCAN+rVV10": {"on_each_member's_sign": {"agree": 3, "disagree": 0}, "on_each_pair's_order": {"agree": 3, "disagree": 0}, "mean_difference": 0.977, "mean_absolute_difference_as_percent_of_the_mean_size": 26.9, "mean_absolute_difference_in_changes_between_members_as_percent_of_their_mean_size": 6.5}}}, {"quantity": "the barrier to uniform reversal by the tetragonal structure, in meV per formula unit", "methods_and_checks": ["DFT, from structures that the learned potential PET-MAD proposed. Each semilocal functional has its own relaxations, and any other method is a single point on those of r²SCAN+rVV10. A film is a bulk cell, strained from its own composition's stress-free polar phase. A barrier is its top over the starting state, so it leaves out the larger climb from any lower structure on the way. Barriers have no measured values. The nearest checks against measurements follow, for r²SCAN+rVV10. The steepest slope of a uniform reversal's energy against its polarisation, on the route where it's least, against the coercive fields along c of (111) HfO2 films with Ce, Y or Zr: 7.7 times as large on 5 values (mark 50%). This missed our marks. Films switch by nuclei and moving walls."], "members": [{"member": "-2%", "r²SCAN+rVV10": 48.7, "r²SCAN": 50.4, "PBEsol": 45.1, "LDA": 38.8, "HSE06": 45.7}, {"member": "0%", "r²SCAN+rVV10": 53.4, "r²SCAN": 52.9, "PBEsol": 51.8, "LDA": 50.7, "HSE06": 50.9}, {"member": "2%", "note": "Its own record lists a doubt. In r²SCAN the band by the tetragonal structure falls into another phase, and has its top between two forms of that, so its top (38.5 meV per formula unit) isn't counted as this route's barrier. In PBEsol the band by the tetragonal structure falls into another phase, and has its top between two forms of that, so its top (40.2 meV per formula unit) isn't counted as this route's barrier. In r²SCAN+rVV10 and LDA the band by the tetragonal structure turns sharply at its highest image, which thus wasn't climbing when the band ended. So that barrier is only that image's height, and may be no saddle's.", "r²SCAN+rVV10": 53.9, "LDA": 55.1, "HSE06": 55.7}], "agreement": {"margin": 2.0, "all methods": {"on_each_member's_sign": {"agree": 3, "disagree": 0}, "on_each_pair's_order": {"agree": 2, "disagree": 0, "too_close_to_tell": 1}}, "LDA against r²SCAN+rVV10": {"on_each_member's_sign": {"agree": 3, "disagree": 0}, "on_each_pair's_order": {"agree": 2, "disagree": 0, "too_close_to_tell": 1}, "mean_difference": -3.8, "mean_absolute_difference_as_percent_of_the_mean_size": 8.8, "mean_absolute_difference_in_changes_between_members_as_percent_of_their_mean_size": 213.5}, "HSE06 against r²SCAN+rVV10": {"on_each_member's_sign": {"agree": 3, "disagree": 0}, "on_each_pair's_order": {"agree": 2, "disagree": 0, "too_close_to_tell": 1}, "mean_difference": -1.23, "mean_absolute_difference_as_percent_of_the_mean_size": 4.7, "mean_absolute_difference_in_changes_between_members_as_percent_of_their_mean_size": 92.3}, "r²SCAN against r²SCAN+rVV10": {"on_each_member's_sign": {"agree": 2, "disagree": 0}, "on_each_pair's_order": {"agree": 1, "disagree": 0}, "mean_difference": 0.6, "mean_absolute_difference_as_percent_of_the_mean_size": 2.2, "mean_absolute_difference_in_changes_between_members_as_percent_of_their_mean_size": 46.8}, "PBEsol against r²SCAN+rVV10": {"on_each_member's_sign": {"agree": 2, "disagree": 0}, "on_each_pair's_order": {"agree": 1, "disagree": 0}, "mean_difference": -2.6, "mean_absolute_difference_as_percent_of_the_mean_size": 5.1, "mean_absolute_difference_in_changes_between_members_as_percent_of_their_mean_size": 42.6}}}, {"quantity": "the barrier to uniform reversal across the cation planes, in meV per formula unit", "methods_and_checks": ["DFT, from structures that the learned potential PET-MAD proposed. Each semilocal functional has its own relaxations, and any other method is a single point on those of r²SCAN+rVV10. A film is a bulk cell, strained from its own composition's stress-free polar phase. A barrier is its top over the starting state, so it leaves out the larger climb from any lower structure on the way. Barriers have no measured values. The nearest checks against measurements follow, for r²SCAN+rVV10. The steepest slope of a uniform reversal's energy against its polarisation, on the route where it's least, against the coercive fields along c of (111) HfO2 films with Ce, Y or Zr: 7.7 times as large on 5 values (mark 50%). This missed our marks. Films switch by nuclei and moving walls."], "members": [{"member": "-2%", "r²SCAN+rVV10": 141.8, "r²SCAN": 150.3, "PBEsol": 139.9, "LDA": 141.8, "HSE06": 163.3}, {"member": "0%", "r²SCAN+rVV10": 167.8, "r²SCAN": 178.5, "PBEsol": 167.7, "LDA": 166.3, "HSE06": 195.9}, {"member": "2%", "r²SCAN+rVV10": 172.7, "r²SCAN": 188.5, "PBEsol": 171.6, "LDA": 164.0, "HSE06": 206.8}], "agreement": {"margin": 2.0, "all methods": {"on_each_member's_sign": {"agree": 3, "disagree": 0}, "on_each_pair's_order": {"agree": 2, "disagree": 1}}, "r²SCAN against r²SCAN+rVV10": {"on_each_member's_sign": {"agree": 3, "disagree": 0}, "on_each_pair's_order": {"agree": 3, "disagree": 0}, "mean_difference": 11.7, "mean_absolute_difference_as_percent_of_the_mean_size": 7.3, "mean_absolute_difference_in_changes_between_members_as_percent_of_their_mean_size": 23.6}, "PBEsol against r²SCAN+rVV10": {"on_each_member's_sign": {"agree": 3, "disagree": 0}, "on_each_pair's_order": {"agree": 3, "disagree": 0}, "mean_difference": -1.03, "mean_absolute_difference_as_percent_of_the_mean_size": 0.6, "mean_absolute_difference_in_changes_between_members_as_percent_of_their_mean_size": 5.8}, "LDA against r²SCAN+rVV10": {"on_each_member's_sign": {"agree": 3, "disagree": 0}, "on_each_pair's_order": {"agree": 2, "disagree": 1}, "mean_difference": -3.4, "mean_absolute_difference_as_percent_of_the_mean_size": 2.1, "mean_absolute_difference_in_changes_between_members_as_percent_of_their_mean_size": 28.2}, "HSE06 against r²SCAN+rVV10": {"on_each_member's_sign": {"agree": 3, "disagree": 0}, "on_each_pair's_order": {"agree": 3, "disagree": 0}, "mean_difference": 27.9, "mean_absolute_difference_as_percent_of_the_mean_size": 17.4, "mean_absolute_difference_in_changes_between_members_as_percent_of_their_mean_size": 40.8}}}, {"quantity": "the barrier on the lowest free path found, in meV per formula unit", "methods_and_checks": ["DFT, from structures that the learned potential PET-MAD proposed. Each semilocal functional has its own relaxations, and any other method is a single point on those of r²SCAN+rVV10. A film is a bulk cell, strained from its own composition's stress-free polar phase. A barrier is its top over the starting state, so it leaves out the larger climb from any lower structure on the way. On a free path the rows of atoms needn't reverse in step, so its barrier depends on the cell's size. The main method is r²SCAN+rVV10. The other methods have only the saddle that is highest in the main one. Barriers have no measured values. The nearest checks against measurements follow, for r²SCAN+rVV10. The steepest slope of a uniform reversal's energy against its polarisation, on the route where it's least, against the coercive fields along c of (111) HfO2 films with Ce, Y or Zr: 7.7 times as large on 5 values (mark 50%). This missed our marks. Films switch by nuclei and moving walls."], "members": [{"member": "-2%", "note": "Its own record lists a doubt. In PET-MAD the free path passes through a structure 47 meV per formula unit below both polar states. The barrier that is given counts from the start, and the climb out of that structure is larger.", "r²SCAN+rVV10": 40.3, "r²SCAN": 40.2, "PBEsol": 37.6, "LDA": 39.9, "HSE06": 41.3}, {"member": "0%", "note": "Its own record lists a doubt. In PET-MAD the free path passes through a structure 46 meV per formula unit below both polar states. The barrier that is given counts from the start, and the climb out of that structure is larger.", "r²SCAN+rVV10": 42.0, "r²SCAN": 41.9, "PBEsol": 39.1, "LDA": 41.3, "HSE06": 42.8}, {"member": "2%", "note": "Its own record lists a doubt. In PET-MAD the free path passes through a structure 35 meV per formula unit below both polar states. The barrier that is given counts from the start, and the climb out of that structure is larger. On the free path HSE06 has only a point at the r²SCAN+rVV10 top, and is much lower there. Its own top may lie elsewhere on that path and be higher.", "r²SCAN+rVV10": 27.7, "r²SCAN": 21.4, "PBEsol": 22.3, "LDA": 29.7, "HSE06": 17.3}], "agreement": {"margin": 2.0, "all methods": {"on_each_member's_sign": {"agree": 3, "disagree": 0}, "on_each_pair's_order": {"agree": 2, "disagree": 0, "too_close_to_tell": 1}}, "r²SCAN against r²SCAN+rVV10": {"on_each_member's_sign": {"agree": 3, "disagree": 0}, "on_each_pair's_order": {"agree": 2, "disagree": 0, "too_close_to_tell": 1}, "mean_difference": -2.17, "mean_absolute_difference_as_percent_of_the_mean_size": 5.9, "mean_absolute_difference_in_changes_between_members_as_percent_of_their_mean_size": 43.4}, "PBEsol against r²SCAN+rVV10": {"on_each_member's_sign": {"agree": 3, "disagree": 0}, "on_each_pair's_order": {"agree": 2, "disagree": 0, "too_close_to_tell": 1}, "mean_difference": -3.67, "mean_absolute_difference_as_percent_of_the_mean_size": 10.0, "mean_absolute_difference_in_changes_between_members_as_percent_of_their_mean_size": 18.9}, "LDA against r²SCAN+rVV10": {"on_each_member's_sign": {"agree": 3, "disagree": 0}, "on_each_pair's_order": {"agree": 2, "disagree": 0, "too_close_to_tell": 1}, "mean_difference": 0.3, "mean_absolute_difference_as_percent_of_the_mean_size": 2.8, "mean_absolute_difference_in_changes_between_members_as_percent_of_their_mean_size": 18.9}, "HSE06 against r²SCAN+rVV10": {"on_each_member's_sign": {"agree": 3, "disagree": 0}, "on_each_pair's_order": {"agree": 2, "disagree": 0, "too_close_to_tell": 1}, "mean_difference": -2.87, "mean_absolute_difference_as_percent_of_the_mean_size": 11.1, "mean_absolute_difference_in_changes_between_members_as_percent_of_their_mean_size": 79.7}}}, {"quantity": "the polarisation that reverses by the tetragonal structure, in μC/cm²", "methods_and_checks": ["DFT, from structures that the learned potential PET-MAD proposed. Each semilocal functional has its own relaxations, and any other method is a single point on those of r²SCAN+rVV10. A film is a bulk cell, strained from its own composition's stress-free polar phase. The nearest checks against measurements follow, for r²SCAN+rVV10. The polarisation by the tetragonal route, against spontaneous ones inferred from Y-doped HfO2 films: 12% off on 3 values (mark 20%). This met our marks. That polarisation, against √3 times the remanent one of (111) HfO2 films with Ce, Y or Zr: 2.1 times as large on 5 values (mark 20%); the changes are 46% off; 2 of 2 go the right way. This missed our marks. A remanent value counts only the part of a film that is polar and switches."], "members": [{"member": "-2%", "r²SCAN+rVV10": 55.3, "r²SCAN": 54.1, "PBEsol": 55.8, "LDA": 56.7}, {"member": "0%", "r²SCAN+rVV10": 49.5, "r²SCAN": 47.9, "PBEsol": 50.2, "LDA": 51.9}, {"member": "2%", "r²SCAN+rVV10": 42.5, "r²SCAN": 40.0, "PBEsol": 43.4, "LDA": 46.4}], "agreement": {"margin": 0.3, "all methods": {"on_each_member's_sign": {"agree": 3, "disagree": 0}, "on_each_pair's_order": {"agree": 3, "disagree": 0}}, "r²SCAN against r²SCAN+rVV10": {"on_each_member's_sign": {"agree": 3, "disagree": 0}, "on_each_pair's_order": {"agree": 3, "disagree": 0}, "mean_difference": -1.77, "mean_absolute_difference_as_percent_of_the_mean_size": 3.6, "mean_absolute_difference_in_changes_between_members_as_percent_of_their_mean_size": 10.2}, "PBEsol against r²SCAN+rVV10": {"on_each_member's_sign": {"agree": 3, "disagree": 0}, "on_each_pair's_order": {"agree": 3, "disagree": 0}, "mean_difference": 0.7, "mean_absolute_difference_as_percent_of_the_mean_size": 1.4, "mean_absolute_difference_in_changes_between_members_as_percent_of_their_mean_size": 3.1}, "LDA against r²SCAN+rVV10": {"on_each_member's_sign": {"agree": 3, "disagree": 0}, "on_each_pair's_order": {"agree": 3, "disagree": 0}, "mean_difference": 2.57, "mean_absolute_difference_as_percent_of_the_mean_size": 5.2, "mean_absolute_difference_in_changes_between_members_as_percent_of_their_mean_size": 19.5}}}, {"quantity": "the polarisation that reverses across the cation planes, in μC/cm²", "methods_and_checks": ["DFT, from structures that the learned potential PET-MAD proposed. Each semilocal functional has its own relaxations, and any other method is a single point on those of r²SCAN+rVV10. A film is a bulk cell, strained from its own composition's stress-free polar phase. The nearest checks against measurements follow, for r²SCAN+rVV10. The polarisation by the tetragonal route, against spontaneous ones inferred from Y-doped HfO2 films: 12% off on 3 values (mark 20%). This met our marks. That polarisation, against √3 times the remanent one of (111) HfO2 films with Ce, Y or Zr: 2.1 times as large on 5 values (mark 20%); the changes are 46% off; 2 of 2 go the right way. This missed our marks. A remanent value counts only the part of a film that is polar and switches."], "members": [{"member": "-2%", "r²SCAN+rVV10": 66.3, "r²SCAN": 66.8, "PBEsol": 66.2, "LDA": 67.5}, {"member": "0%", "r²SCAN+rVV10": 67.2, "r²SCAN": 68.2, "PBEsol": 66.9, "LDA": 67.1}, {"member": "2%", "r²SCAN+rVV10": 69.6, "r²SCAN": 71.5, "PBEsol": 69.1, "LDA": 67.9}], "agreement": {"margin": 0.3, "all methods": {"on_each_member's_sign": {"agree": 3, "disagree": 0}, "on_each_pair's_order": {"agree": 2, "disagree": 1}}, "r²SCAN against r²SCAN+rVV10": {"on_each_member's_sign": {"agree": 3, "disagree": 0}, "on_each_pair's_order": {"agree": 3, "disagree": 0}, "mean_difference": 1.13, "mean_absolute_difference_as_percent_of_the_mean_size": 1.7, "mean_absolute_difference_in_changes_between_members_as_percent_of_their_mean_size": 42.4}, "PBEsol against r²SCAN+rVV10": {"on_each_member's_sign": {"agree": 3, "disagree": 0}, "on_each_pair's_order": {"agree": 3, "disagree": 0}, "mean_difference": -0.3, "mean_absolute_difference_as_percent_of_the_mean_size": 0.4, "mean_absolute_difference_in_changes_between_members_as_percent_of_their_mean_size": 12.1}, "LDA against r²SCAN+rVV10": {"on_each_member's_sign": {"agree": 3, "disagree": 0}, "on_each_pair's_order": {"agree": 2, "disagree": 1}, "mean_difference": -0.2, "mean_absolute_difference_as_percent_of_the_mean_size": 1.5, "mean_absolute_difference_in_changes_between_members_as_percent_of_their_mean_size": 87.9}}}]}